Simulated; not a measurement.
{"formula": "La5In2Te2", "space_group": "Cmce", "property": "electric field gradients and quadrupole couplings", "method": {"name": "r²SCAN+rVV10", "program": "dft", "known_error": "In our tests on 74 crystals, none a known magnet or with a U, 83 quadrupole couplings lay typically 10% from the measured ones, but small ones can be far off, and in four salts with nearly degenerate d orbitals Fe's Mössbauer splittings were mostly 1.6 to 3 times too large."}, "notes": ["The gradients are for atoms at rest. Vzz is the tensor's principal value of largest size. A coupling is the size of eQVzz/h, for the isotope's tabulated quadrupole moment Q (Stone, IAEA, INDC(NDS)-0833, 2021). A site's number counts its element's sites in the structure's order.", "Spin–orbit coupling is left out, which can move the gradients at and beside In and Te. In our tests it moved some heavy elements' by next to nothing, and Bi's in Bi₂Se₃ by over half.", "The gradients are those of the magnetic state, whose order, uneven filling of the orbitals or slight distortion can give a site a gradient or an asymmetry that the structure's symmetry forbids. Where it makes a site's atoms differ, the largest is given. An NQR line leaves out the hyperfine field of that order, which would split it."], "caution": "Some of these results are doubtful; see the notes after them.", "structure": {"cell": {"a": 16.303, "b": 8.58, "c": 8.542}, "sites": [["La", "4a", 0, 0, 0], ["La", "16g", 0.1358, 0.1727, 0.3313], ["In", "8f", 0, 0.1223, 0.6222], ["Te", "8d", 0.2024, 0, 0]], "relaxed_in": "r²SCAN+rVV10", "starting_structure": "a calculated one from the Alexandria database"}, "values": {"sites": {"La1": {"Vzz_1e21_V_per_m2": 9.03, "asymmetry": 0.2, "isotope": "139La", "quadrupole_coupling_size_MHz": 45.0, "highest_NQR_line_MHz": 9.59}, "La2": {"Vzz_1e21_V_per_m2": 4.01, "asymmetry": 0.7, "isotope": "139La", "quadrupole_coupling_size_MHz": 20.0, "highest_NQR_line_MHz": 4.06}, "In": {"Vzz_1e21_V_per_m2": 7.42, "asymmetry": 0.02, "Vzz_axis": "towards a neighbouring In", "isotope": "115In", "quadrupole_coupling_size_MHz": 138, "highest_NQR_line_MHz": 23.1}, "Te": {"Vzz_1e21_V_per_m2": -2.37, "asymmetry": 0.58}}}, "ground_state": {"method": "r²SCAN+rVV10", "program": "dft", "energy_above_hull_meV_per_atom": 16, "magnetic_order": "ferromagnetic", "kind_of_order_is_decided_in_this_method": false}, "notes_on_the_results": {"notes": ["Among the atoms of In, Vzz lies along 2 different directions.", "By Löwdin's projections, In's p orbital along the axis of Vzz holds 0.73 electrons, and the two across it 0.89 each on average. These counts move charge from anions to cations, so they compare only between sites with like neighbours, and to about 0.03 electron. In our tests an imbalance of under 0.2 electron followed the gradient poorly.", "At La1, La2 and Te, a coarser mesh of k-points may change the gradient by up to a quarter, or by 0.04 × 10²¹ V/m² where it is small.", "The remaining notes are on the crystal's structure and ground state.", "The magnetic order is undecided, since the lowest states are too close to rank with confidence. DFT often gives a metal weak moments that the real one lacks, so this one's may not be real."]}, "run_times": {"this_property": ["r²SCAN+rVV10 single point with electric field gradients, 2 runs (18 atoms, spin-polarised): 88 s (144 k-points) and 2.5 min (320 k-points) on 16 vCPUs (AMD EPYC).", "r²SCAN+rVV10 single point (18 atoms, 144 k-points, spin-polarised): 2.1 min on 16 vCPUs (AMD EPYC).", "Together these used 98 vCPU-minutes."]}}